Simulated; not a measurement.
{"material": "ZrO2 with Mg on 3.12% of the cation sites and compensating vacancies on 1.56% of the O sites, as a (111) film at +1% biaxial strain", "wanted": "its permittivity, stiffness and piezoelectric constants", "series": ["Fluorite oxides with 1 Mg on cation sites and 1 anion vacancy, in a cell of 32 formula units, as a (111) film at +1% strain: the host changes", "ZrO2 with 1 X on cation sites and 1 anion vacancy, in a cell of 32 formula units, as a (111) film at +1% strain: the element X changes", "ZrO2 with 1 Mg on cation sites and 1 anion vacancy, in a cell of 32 formula units, as a (111) film: the strain changes"], "method": "Plane-wave PAW DFT in our DFT code, at 0 K, in a neutral periodic cell of 32 formula units, Zr31MgO63, with a smooth cutoff centred at 570 eV (510 in HSE06). Structures were searched with the learned potential PET-MAD, and relaxed on the forces of r²SCAN+rVV10. The cations are in one fixed quasi-random arrangement. Vacancies and guest anions are on the lowest sites that a search of each stress-free phase found. The search for the tetragonal phase leans against forms in which Hf and Zr lose their eighth bond, so such a form can lie lower. The film is a bulk cell with no surfaces, whose plane is held at this strain from the same composition's stress-free polar phase (positive is tensile). It can stretch and shear out of that plane. The other phases are clamped to that plane, each in the lowest of the orientations that fit it best. One that wasn't found may last in an orientation that fits less well. Values in r²SCAN, PBEsol and LDA are each relaxed again in that functional, on its own lattice. Gaps are between the last filled and the first empty level on four k-points that include Γ, after a search for lower electronic states, and HSE06's are on the r²SCAN+rVV10 structures. Optical permittivities and Born charges are by perturbation theory, on k-points that our DFT code refines. The ions' harmonic response, the stiffness and the Berry phases are by finite differences on the k-point (¼, ¼, ¼).", "definitions": "Permittivities are relative and at fixed strain, stiffnesses are at fixed field, and piezoelectric constants are the proper ones. All are those of one domain, with no part from moving walls, hopping defects or a change of phase. Axes 1, 2 and 3 are x, y and z, which lie along or near each cell's a, b and c. In the polar phase a is the long axis, and c points along the polarisation as counted from the fluorite structure. The tetragonal phase has a cell like the fluorite's, and its fourfold axis is that of its largest shift, which is usually a. d33f is along the normal of the film, with the plane across it clamped. A mean is a third of the trace. Stiffnesses are the slopes of the stress in the strained state, and C13 is that of σ3. The effective polar frequency is that at which one vibration with all the Born charges' strength would give the ions' part of the permittivity. The shifts are means along axis 3, for a field or a strain along it, and linearity is tested only there. Coordinations are Hoppe's effective ones.", "known_errors": ["Mean errors of r²SCAN+rVV10 against measurements at room temperature, with marks that were set beforehand: monoclinic and polar fluorites' static permittivity, 17% on 4 values (mark 25%); bulk yttria-stabilised zirconia's static permittivity, 21% on 4 values (mark 20%) and 44% on 1 change with doping, which misses; doped tetragonal and cubic films' static permittivity, 41% on 6 values (mark 25%), which misses; yttria-stabilised zirconia's optical permittivity, 9% on 1 value (mark 10%).", "For HfO2 and its alloys alone, the sizes were off by these amounts: static permittivity −31 to +145% (8 values).", "For ZrO2 and its alloys alone, the sizes were off by these amounts: static permittivity −11 to +27% (6 values); optical permittivity +9% (1 value).", "Laboratories differ by up to about half on these permittivities. Stiffnesses, piezoelectric constants, strained films and uncompensated vacancies weren't checked against measurements.", "Against denser k-meshes, in one or two doped cells, the semilocal permittivities, stiffnesses and e33 moved by 0.2% at most, and the shears' e by under 2%, but the one k-point splits tetragonal HfO2's two equal principal values by up to 6%.", "In 16 polar cells VASP, along our DFT code's patterns of shifts, differed on average by 2.9% in the ions' part of ε33, 3.7% in e33 and 0.6% in C33.", "In 3 doped hafnias, the standard deviation between two or three quasi-random arrangements was 0 to 2% in the monoclinic phase's mean static permittivity, 1 to 5% in the polar one's, 18 to 39% in the tetragonal one's and 7 to 43% in e33.", "In 5 doped zirconias, the standard deviation between two or three quasi-random arrangements was 0 to 1% in the monoclinic phase's mean static permittivity, 1 to 10% in the polar one's, 2 to 7% in the tetragonal one's and 3 to 32% in e33."], "doubts": ["Some of these results are doubtful; see the notes after them."], "phases": {"polar orthorhombic (Pca2₁)": {"mean_static_permittivity": {"r²SCAN+rVV10": 26.1, "r²SCAN": 27.0, "PBEsol": 27.5, "LDA": 25.7}, "static_permittivity_normal_to_the_film": {"r²SCAN+rVV10": 25.9, "r²SCAN": 26.5, "PBEsol": 27.2, "LDA": 25.7}, "static_permittivity_11_22_33": {"r²SCAN+rVV10": [21.6, 27.8, 28.9], "r²SCAN": [22.0, 29.0, 29.9], "PBEsol": [22.9, 29.8, 29.7], "LDA": [21.6, 27.6, 27.9]}, "mean_optical_permittivity": {"r²SCAN+rVV10": 4.97, "r²SCAN": 4.95, "PBEsol": 5.42, "LDA": 5.41}, "e33_C_per_m2": {"r²SCAN+rVV10": -1.36, "r²SCAN": -1.26, "PBEsol": -1.28, "LDA": -1.44}, "e31_C_per_m2": {"r²SCAN+rVV10": -1.81, "r²SCAN": -2.21, "PBEsol": -1.68, "LDA": -1.1}, "e32_C_per_m2": {"r²SCAN+rVV10": -1.87, "r²SCAN": -1.9, "PBEsol": -1.75, "LDA": -1.64}, "e15_C_per_m2": {"r²SCAN+rVV10": -0.28, "r²SCAN": -0.35, "PBEsol": -0.29, "LDA": -0.18}, "e24_C_per_m2": {"r²SCAN+rVV10": 0.72, "r²SCAN": 0.7, "PBEsol": 0.77, "LDA": 0.81}, "d33f_pm_per_V": {"r²SCAN+rVV10": -1.01, "r²SCAN": -1.46, "PBEsol": -0.86, "LDA": -0.09}, "C11_C22_C33_GPa": {"r²SCAN+rVV10": [318, 368, 370], "r²SCAN": [291, 364, 370], "PBEsol": [311, 356, 358], "LDA": [349, 376, 373]}, "C23_C13_C12_GPa": {"r²SCAN+rVV10": [118, 92, 118], "r²SCAN": [116, 81, 105], "PBEsol": [117, 94, 119], "LDA": [127, 112, 140]}, "C44_C55_C66_GPa": {"r²SCAN+rVV10": [77, 71, 107], "r²SCAN": [76, 64, 101], "PBEsol": [72, 67, 102], "LDA": [76, 75, 111]}, "gap_eV": {"r²SCAN+rVV10": 4.0, "r²SCAN": 4.07, "PBEsol": 3.58, "LDA": 3.56, "HSE06": 5.14}, "lattice_constants_A": {"r²SCAN+rVV10": [5.288, 5.083, 5.106], "r²SCAN": [5.305, 5.093, 5.12], "PBEsol": [5.273, 5.073, 5.093], "LDA": [5.227, 5.039, 5.053]}, "what_explains_them_in_r²SCAN+rVV10": {"angles_deg": [90.7, 90.7, 90.6], "volume_per_cation_site_A3": 34.3, "density_g_per_cm3": 5.84, "by_element": {"Mg": {"coordination": 5.4, "bond_A": 2.113, "bader_charge_e": 1.77, "mean_born_charge_e": 2.28, "shift_against_O_pm_per_MV_per_cm": 1.3, "shift_against_O_pm_per_percent_of_strain": -2.36}, "Zr": {"coordination": 6.6, "bond_A": 2.148, "bader_charge_e": 2.69, "mean_born_charge_e": 5.34, "shift_against_O_pm_per_MV_per_cm": 1.01, "shift_against_O_pm_per_percent_of_strain": -1.03}, "O": {"coordination": 3.4, "bond_A": 2.147, "bader_charge_e": -1.35, "mean_born_charge_e": -2.66}}, "mean_stress_in_the_plane_GPa": 3.5, "anions'_mean_polar_shift_A": 0.262, "vacancies'_and_guest_anions'_sites": [{"what": "anion vacancy", "bonded_sites": ["Mg", "Zr", "Zr"], "nearest_dopant_A": 2.0}], "effective_polar_frequency_per_cm": 293, "ions'_part_of_the_permittivity_33": {"linear": 24.0, "between fields of ±1 MV/cm": 24.1}, "with_the_ions_clamped": {"e33_C_per_m2": 0.61, "C33_GPa": 410}, "ions'_part_of_e33_C_per_m2": {"linear": -1.98, "between strains of ±0.5%": -1.98}}}, "tetragonal (P4₂/nmc)": {"orientation": "It has its fourfold axis at about 55° to the film's normal.", "mean_static_permittivity": {"r²SCAN+rVV10": 50.3, "r²SCAN": 53.7, "PBEsol": 53.3, "LDA": 42.3}, "static_permittivity_normal_to_the_film": {"r²SCAN+rVV10": 36.0, "r²SCAN": 38.3, "PBEsol": 37.9, "LDA": 33.0}, "static_permittivity's_principal_values": {"r²SCAN+rVV10": [18.9, 47.5, 84.4], "r²SCAN": [19.1, 50.7, 91.3], "PBEsol": [20.3, 50.2, 89.5], "LDA": [20.4, 43.4, 63.1]}, "mean_optical_permittivity": {"r²SCAN+rVV10": 5.01, "r²SCAN": 4.97, "PBEsol": 5.47, "LDA": 5.47}, "gap_eV": {"r²SCAN+rVV10": 4.47, "r²SCAN": 4.48, "PBEsol": 3.97, "LDA": 3.93, "HSE06": 5.61}, "lattice_constants_A": {"r²SCAN+rVV10": [5.212, 5.098, 5.099], "r²SCAN": [5.232, 5.108, 5.11], "PBEsol": [5.192, 5.088, 5.088], "LDA": [5.135, 5.051, 5.052]}, "share_of_Hf_and_Zr_with_eight_bonds_of_those_that_vacancies_allow": {"r²SCAN+rVV10": 0.96, "r²SCAN": 0.88, "PBEsol": 0.96, "LDA": 1.0}, "what_explains_them_in_r²SCAN+rVV10": {"angles_deg": [90.6, 91.7, 91.3], "volume_per_cation_site_A3": 33.85, "density_g_per_cm3": 5.918, "by_element": {"Mg": {"coordination": 4.7, "bond_A": 2.063, "bader_charge_e": 1.77, "mean_born_charge_e": 2.28, "shift_against_O_pm_per_MV_per_cm": 2.54}, "Zr": {"coordination": 6.5, "bond_A": 2.151, "bader_charge_e": 2.69, "mean_born_charge_e": 5.39, "shift_against_O_pm_per_MV_per_cm": 2.48}, "O": {"coordination": 3.3, "bond_A": 2.149, "bader_charge_e": -1.35, "mean_born_charge_e": -2.69}}, "mean_stress_in_the_plane_GPa": 2.4, "anions'_mean_tetragonal_shift_along_a_b_c_A": [0.27, 0.01, 0.01], "vacancies'_and_guest_anions'_sites": [{"what": "anion vacancy", "bonded_sites": ["Mg", "Zr", "Zr", "Zr"], "nearest_dopant_A": 2.1}], "effective_polar_frequency_per_cm": 201, "ions'_part_of_the_permittivity_33": {"linear": 59.9, "between fields of ±1 MV/cm": 60.2}}}, "monoclinic (P2₁/c)": {"orientation": "It has its long axis (when stress-free) at about 55° to the film's normal, its twofold axis at about 55° to the film's normal and the normal within its obtuse angle.", "mean_static_permittivity": {"r²SCAN+rVV10": 21.7, "r²SCAN": 22.2, "PBEsol": 22.5, "LDA": 21.1}, "static_permittivity_normal_to_the_film": {"r²SCAN+rVV10": 22.2, "r²SCAN": 22.7, "PBEsol": 22.9, "LDA": 21.4}, "static_permittivity's_principal_values": {"r²SCAN+rVV10": [20.4, 21.6, 23.1], "r²SCAN": [20.9, 22.2, 23.6], "PBEsol": [21.3, 22.7, 23.6], "LDA": [20.0, 21.2, 22.0]}, "mean_optical_permittivity": {"r²SCAN+rVV10": 4.99, "r²SCAN": 4.96, "PBEsol": 5.42, "LDA": 5.41}, "gap_eV": {"r²SCAN+rVV10": 3.86, "r²SCAN": 3.94, "PBEsol": 3.49, "LDA": 3.45, "HSE06": 5.0}, "lattice_constants_A": {"r²SCAN+rVV10": [5.111, 5.302, 4.958], "r²SCAN": [5.131, 5.313, 4.968], "PBEsol": [5.1, 5.295, 4.942], "LDA": [5.051, 5.259, 4.907]}, "what_explains_them_in_r²SCAN+rVV10": {"angles_deg": [89.9, 94.5, 90.1], "volume_per_cation_site_A3": 33.48, "density_g_per_cm3": 5.982, "by_element": {"Mg": {"coordination": 4.8, "bond_A": 2.034, "bader_charge_e": 1.76, "mean_born_charge_e": 2.25, "shift_against_O_pm_per_MV_per_cm": 0.46}, "Zr": {"coordination": 6.6, "bond_A": 2.134, "bader_charge_e": 2.67, "mean_born_charge_e": 5.28, "shift_against_O_pm_per_MV_per_cm": 0.58}, "O": {"coordination": 3.3, "bond_A": 2.128, "bader_charge_e": -1.34, "mean_born_charge_e": -2.63}}, "mean_stress_in_the_plane_GPa": -4.2, "vacancies'_and_guest_anions'_sites": [{"what": "anion vacancy", "bonded_sites": ["Mg", "Zr", "Zr"], "nearest_dopant_A": 2.0}], "effective_polar_frequency_per_cm": 332, "ions'_part_of_the_permittivity_33": {"linear": 16.5, "between fields of ±1 MV/cm": 16.5}}}}, "changes": {"from": "ZrO2 with Mg on 3.12% of the cation sites and compensating vacancies on 1.56% of the O sites, as a (111) film at 0% biaxial strain", "the polar phase's static permittivity normal to the film": {"r²SCAN+rVV10": 0.5, "r²SCAN": 0.4, "PBEsol": 0.5, "LDA": 0.6, "methods_agree_on_the_sign": "yes"}, "the polar phase's e33, in C/m²": {"r²SCAN+rVV10": 0.14, "r²SCAN": 0.08, "PBEsol": 0.13, "LDA": 0.19, "methods_agree_on_the_sign": "yes"}, "the polar phase's d33 with its plane clamped, in pm/V": {"r²SCAN+rVV10": 1.01, "r²SCAN": 0.92, "PBEsol": 1.02, "LDA": 1.32, "methods_agree_on_the_sign": "yes"}, "the tetragonal phase's static permittivity normal to the film, with its fourfold axis at about 55° to the film's normal": {"r²SCAN+rVV10": -9.5, "r²SCAN": -13.3, "PBEsol": -9.8, "LDA": -5.2, "methods_agree_on_the_sign": "yes"}}, "r²SCAN+rVV10_structure_of_the_polar_phase": {"cell_A": [[10.575, -0.053, -0.077], [-0.053, 10.165, -0.077], [-0.053, -0.053, 10.212]], "fractional_positions": {"Mg": "0.9693 0.9720 0.9854", "Zr": "0.9842 0.9909 0.5033; 0.0138 0.7608 0.7533; 0.0135 0.7608 0.2483; 0.9851 0.4887 0.9978; 0.9834 0.4955 0.5043; 0.0136 0.2556 0.7492; 0.0076 0.2655 0.2647; 0.7678 0.9925 0.7516; 0.7718 0.9929 0.2462; 0.7362 0.7588 0.0017; 0.7346 0.7599 0.5005; 0.7652 0.4920 0.7520; 0.7655 0.4955 0.2490; 0.7394 0.2531 0.0023; 0.7341 0.2565 0.5007; 0.4843 0.9892 0.0013; 0.4836 0.9902 0.5013; 0.5154 0.7583 0.7490; 0.5149 0.7600 0.2515; 0.4902 0.4946 0.9985; 0.4840 0.4913 0.4983; 0.5170 0.2580 0.7484; 0.5167 0.2570 0.2495; 0.2620 0.9897 0.7553; 0.2624 0.9911 0.2528; 0.2319 0.7609 0.0020; 0.2337 0.7584 0.5009; 0.2646 0.4970 0.7474; 0.2648 0.4932 0.2453; 0.2529 0.2623 0.9887; 0.2363 0.2575 0.4996", "O": "0.8599 0.8514 0.8700; 0.8849 0.8570 0.6237; 0.8641 0.8600 0.3748; 0.8804 0.8496 0.1251; 0.9339 0.5895 0.8234; 0.8168 0.5931 0.5735; 0.9318 0.5940 0.3250; 0.8166 0.5882 0.0691; 0.8649 0.3545 0.8758; 0.8849 0.3583 0.6254; 0.8633 0.3590 0.3765; 0.8906 0.3590 0.1275; 0.9321 0.0923 0.8177; 0.8167 0.0920 0.5722; 0.9334 0.0946 0.3286; 0.8386 0.0999 0.0788; 0.6125 0.8933 0.8762; 0.6346 0.8933 0.6253; 0.6138 0.8937 0.3760; 0.6348 0.8959 0.1248; 0.6805 0.6566 0.8217; 0.5670 0.6595 0.5697; 0.6816 0.6594 0.3212; 0.5680 0.6601 0.0743; 0.6162 0.3926 0.8741; 0.6354 0.3930 0.6240; 0.6137 0.3933 0.3743; 0.6400 0.3906 0.1238; 0.6807 0.1564 0.8247; 0.5681 0.1579 0.5728; 0.6835 0.1586 0.3206; 0.5705 0.1554 0.0733; 0.3636 0.8576 0.8761; 0.3837 0.8587 0.6268; 0.3639 0.8567 0.3759; 0.3850 0.8585 0.1258; 0.4333 0.5940 0.8220; 0.3181 0.5931 0.5717; 0.4311 0.5912 0.3197; 0.3156 0.5874 0.0687; 0.3691 0.3617 0.8685; 0.3863 0.3575 0.6214; 0.3612 0.3579 0.3700; 0.3931 0.3592 0.1201; 0.4275 0.0980 0.8299; 0.3164 0.0929 0.5751; 0.4311 0.0936 0.3248; 0.3074 0.0933 0.0743; 0.1142 0.8903 0.8781; 0.1337 0.8942 0.6269; 0.1138 0.8926 0.3781; 0.1359 0.8896 0.1295; 0.1814 0.6586 0.8228; 0.0689 0.6596 0.5749; 0.1833 0.6569 0.3230; 0.0718 0.6483 0.0786; 0.1183 0.3931 0.8752; 0.1365 0.3933 0.6235; 0.1125 0.3975 0.3753; 0.1356 0.3567 0.1227; 0.1781 0.1563 0.8293; 0.0683 0.1606 0.5708; 0.1761 0.1578 0.3184"}}, "notes_on_the_results": {"doubts": ["In every method the monoclinic cell lies 25 to 26% of the way from the pure phase to the antipolar phase, so its permittivity can be far from an undistorted one's."]}, "run_times": ["one phase's search with PET-MAD, and its r²SCAN+rVV10 relaxations in our DFT code, 3 runs (95 atoms): 528 to 604 s each on 4 vCPUs (AMD EPYC).", "one phase's search with PET-MAD, and its r²SCAN+rVV10 relaxations in our DFT code, 3 runs (95 atoms): 597 to 859 s each on 8 vCPUs (AMD EPYC).", "one phase's r²SCAN+rVV10 relaxations in our DFT code as a clamped film, with starts and steps from PET-MAD, 3 runs (95 atoms): 283 to 547 s each on 8 vCPUs (Intel Xeon).", "r²SCAN+rVV10 relaxations and responses to fields and strains, for 3 phases, in our DFT code (95 atoms): 3,039 s on 16 vCPUs (Intel Xeon).", "the phases relaxed again in r²SCAN, in our DFT code, with steps from PET-MAD (95 atoms): 196 s on 8 vCPUs (AMD EPYC).", "r²SCAN relaxations and responses to fields and strains, for 3 phases, in our DFT code (95 atoms): 1,163 s on 16 vCPUs (AMD EPYC 9R45).", "the phases relaxed again in PBEsol, in our DFT code, with steps from PET-MAD (95 atoms): 310 s on 8 vCPUs (Intel Xeon).", "PBEsol relaxations and responses to fields and strains, for 3 phases, in our DFT code (95 atoms): 965 s on 16 vCPUs (AMD EPYC).", "the phases relaxed again in LDA, in our DFT code, with steps from PET-MAD (95 atoms): 186 s on 8 vCPUs (Intel Xeon).", "LDA relaxations and responses to fields and strains, for 3 phases, in our DFT code (95 atoms): 736 s on 16 vCPUs (AMD EPYC 9R45).", "HSE06 single points in our DFT code, with a search for lower electronic states (95 atoms): 1,601 s on 16 vCPUs (Intel Xeon)."]}